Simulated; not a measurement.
{"formula": "Ag2O3", "space_group": "Fdd2", "property": "relaxed structure and formation energy", "method": {"name": "r²SCAN", "program": "dft", "known_error": "On oxides and halides in our tests, it missed measured formation enthalpies by 0.07 eV per atom and volumes by 1% on average. Its competing phases and elements may have used any of our builds. Put on one zero, their energies agreed within 0.13 meV per atom in nine of ten, but about one magnetic run in fifty ended in another state."}, "notes": ["A learned potential took the relaxation's first steps, and DFT finished it. No distortion of lower symmetry was looked for, except any that an order of spins or orbitals brings, so the crystal may be unstable against one.", "The hull is built from a list of measured and predicted phases of these elements, in the same method. Most of those were relaxed by a learned potential and then loosely by DFT, which in a few left the potential's cell as it was.", "In our tests the cohesive energies of 22 transition metals missed by 0.4 eV per atom on average, and a compound carries its elements' errors in proportion.", "A label such as O1 counts that element's sites, in the structure's order.", "The formation energy is relative to fcc Ag and O₂ molecules.", "In our tests on oxides and fluorides of Cu or Ag that is beyond divalent, the gap in r²SCAN was typically 45 to 65% narrower than HSE06's, which may itself be too wide."], "values": {"formation_energy_eV_per_atom": -0.045, "energy_above_hull_meV_per_atom": 86, "cohesive_energy_eV_per_atom": 2.9, "band_gap_eV": 0.71, "gap_is_direct": false, "least_direct_gap_eV": 0.88, "density_g_per_cm3": 7.0, "volume_Å3_per_atom": 12.51, "magnetic_order": "none", "dimensions_of_bonding": 3, "is_polar": true, "nearest_neighbours_Å": {"Ag–O": 1.96}, "neighbours": {"Ag": "5 O (4 at 1.96 to 2.05 and 1 at 2.73 Å) [AgO₄ square, angles 88 to 94°; 2 more O at 2.88 to 2.92 Å]", "O1": "2 Ag at 1.96 Å (101° apart)", "O2": "4 Ag (3 at 2.02 to 2.05 and 1 at 2.73 Å)"}, "shortest_distances_of_other_pairs_Å": {"Ag–Ag": 3.03}, "lowest_mixture_of_other_formulas": [{"formula": "AgO", "space_group": "P2_1/c", "share_of_atoms": 0.8, "formation_energy_eV_per_atom": -0.156, "structure_is_from": "the Materials Project"}, {"formula": "O2", "space_group": "C2/m", "share_of_atoms": 0.2, "formation_energy_eV_per_atom": -0.028, "structure_is_from": "the Materials Project"}], "energy_above_that_mixture_meV_per_atom": 86}, "measured": ["Measured at an unlisted temperature: a = 10.490 Å, b = 12.869 Å and c = 3.664 Å (Standke and Jansen, Zeitschrift für anorganische und allgemeine Chemie, 1986; COD 1509692). The relaxed volume is 1.1% larger. In the measured cell, the relaxed fractional coordinates put every atom within 0.02 Å of its measured place.", "Measured: density 7.084 g/cm³.", "Measured: formation enthalpy 33.9 kJ/mol, or 0.0703 eV/atom (298 K).", "Measured: formation enthalpy 33.9 kJ/mol (298 K).", "Measured: volume 12.36 Å³/atom (diffraction)."], "structure": {"cell": {"a": 10.495, "b": 12.902, "c": 3.695}, "sites": [["Ag", "16b", 0.1175, 0.2035, 0], ["O", "8a", 0, 0, 0.0864], ["O", "16b", 0.0173, 0.3323, 0.1199]], "relaxed_in": "r²SCAN", "before_relaxation": {"source": "a measured one from the Crystallography Open Database", "space_group": "Fdd2", "cell": {"a": 10.49, "b": 12.869, "c": 3.664}, "sites": [["Ag", "16b", 0.1175, 0.2033, 0], ["O", "8a", 0, 0, 0.0902], ["O", "16b", 0.0167, 0.333, 0.1153]]}}, "notes_on_the_results": {"notes": ["Through its 5 O, Ag shares edges with 2 Ag, and corners with 9 Ag (Ag–O–Ag 100 to 129°).", "Learned potentials relaxed some other structures of this formula and put them higher, and DFT didn't calculate them. The nearest are in space groups Ia-3 and Pn-3m, and are estimated to lie about 70 and 215 meV per atom higher.", "The relaxed crystal is itself among the listed phases, one from the Materials Project, and the Materials Project or the COD lists a sample in its space group.", "No lower state came from starting with parallel or opposed spins.", "The band gap is indirect, from a point near k = (0, 0, 0.37) to a point near k = (1, 0.63, 0.25). The least direct gap lies at a point near k = (1, 0.67, 0.23). Here k is in the reciprocal axes of the conventional cell."]}, "run_times": {"relaxation_and_ground_state": ["r²SCAN single point, 5 runs (10 atoms): from 6 s (81 k-points, spin-polarised) to 30 s (360 k-points) on 4 vCPUs, summing to 80 s.", "r²SCAN relaxation (10 atoms, 192 k-points, 7 steps): 19 s on 4 vCPUs (Intel Xeon 6975P-C).", "r²SCAN single point with band energies, 3 runs (10 atoms, 192 k-points): from 14 s (bands at 15 k-points) to 23 s (bands at 29 k-points) on 4 vCPUs, summing to 57 s.", "Together these used 10 vCPU-minutes."]}}